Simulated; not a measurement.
{"material": "ScSi on Ga₂AsSb(001)", "family": "semiconductors under one contact", "design": {"semiconductor": "Ga2AsSb", "face": "(001)", "contact": "ScSi"}, "name": "ScSi on Ga₂AsSb(001)", "semiconductor": "Ga2AsSb", "semiconductor_face": "(001)", "contact": "ScSi", "contact_structure": "CrB type", "contact_space_group": "Cmcm", "spin": "none, so any magnetic order is left out", "terminating_element": null, "segregated_element": null, "method": "Periodic cells of alternating semiconductor and contact, each with two interfaces and its own orientation of the contact, which takes the strain. The learned potential PET-MAD chose each cell's endings and arrangement. Our DFT code then relaxed all but the semiconductor's middle in r²SCAN (PAW, 480 eV). A barrier joins r²SCAN's Fermi level to the bulk's HSE06 band edges through the electrostatic potential in that middle, with spin–orbit coupling in the valence edge. It and the interface energy are means of the cell's two interfaces. The interface energy is against the bulk semiconductor and the strained contact, whose strain energy is the learned potential's, at the chemical potentials given, which are in the middle of any range that is left free, and against the pure element for any added atoms. That with no reservoir has each cell at the potentials that favour it least, of those that the two crystals allow with the difference between the two mixed elements held as given. A relaxation has settled once its forces are under 0.12 eV/Å and the next step promises under 0.03 eV, or once they are under 0.35 eV/Å and two steps have gained under 0.03 eV.", "check_against_measurements": {"summary": "The calculated electron barriers were compared with 84 published values, for cleanly laid metals and a few silicides on 16 semiconductors, and their difference between two semiconductors under one contact was 0.42 eV off (root mean square), or 0.38 eV without two partly finished cases. Diamond, SiC, GaN and ZnO were then set aside, as their barriers had been 0.6 to 1.2 eV off in separate checks of changing the contact, and on the other eleven it was 0.30 eV off, against 0.58 eV for predicting none, with barriers that were 0.16 eV too low on average, and nearly 0.4 eV on ZnS, ZnTe and CdTe. The difference between two contacts on one III–V crystal was worse than predicting none, and so was that between two nitrides or other such compounds on Si or Ge. On Ge, counting a later comparison, six of the seven contacts that were calculated under 0.35 eV measure 0.49 to 0.60. The ordered alloys, InAs, GaSb, AlSb, AlP, BP, BAs, BeTe, CdSe, the polar faces of CdS, compound contacts on any of these but Si and Ge, hole barriers, interface energies and the effect of changing the face are unchecked.", "properties": {"electron barrier": {"bar": "missed, with an error in a change of 0.42 eV, against a bar of 0.40 and 1.50 for predicting no change, once two partly finished cases are counted", "least_change_taken_as_resolved": "0.45 eV"}}, "failed": {"a barrier's change between two contacts on one III–V crystal": "an error in a change of 0.22 eV, against a bar of 0.40 and 0.17 for predicting no change", "a barrier's change between two nitrides or other such compounds on Si or Ge": "an error in a change of 0.36 eV, against a bar of 0.40 and 0.26 for predicting no change"}}, "notes": ["arsenic's chemical potential is against its layers as r²SCAN relaxed them, which lie much further apart than in grey arsenic", "every interface is clean and at 0 K; the search lets the outer 3 to 4 Å of each crystal mix, which for a reactive metal can take up most or all of the contact, as that may be only 11 Å thick", "the search is short and can miss the lowest arrangement, and the barriers have no image lowering or band bending", "the k-mesh is shifted to leave out the zone's centre, so states at a band's very edge aren't sampled; a negative barrier means that the Fermi level lies in the band, and its size is rough", "VASP supplied the band edges' small steps from the k-mesh to the true extrema, and the spin–orbit shift", "the two mixed elements' chemical potentials differ as the energies of formation of GaAs and GaSb do, or as nearly as the contact allows", "Ga₂AsSb is an ordered crystal, which stands for the alloy with equal parts", "a parent compound's calculated gap is 0.2 to 0.4 eV too narrow, so this crystal's is probably narrower than the real alloy's"], "caution": "Some of these results are doubtful; see the notes after them.", "electron_barrier_eV": 0.07, "hole_barrier_eV": 0.34, "hse06_band_gap_eV": 0.41, "interface_energy_J_per_m2": -0.73, "interface_energy_with_no_reservoir_J_per_m2": 0.43, "values_are": "means over the cells", "cells_without_a_result": 0, "barrier_standard_error_eV": 0.14, "barrier_standard_error_is": "from the 0.14 eV by which such a contact's cells usually scatter", "chemical_potentials_against_the_elements_eV": {"Ga": -0.2, "As": -0.63, "Sb": -0.2, "Sc": -0.89, "Si": -0.89}, "cells": [{"contact_face": "(010)", "contact_strains_percent": [1.9, -6.4], "area_angstrom2": 69.7, "formula": "As22Ga32Sb16Sc30Si20", "electron_barrier_eV": 0.07, "hole_barrier_eV": 0.34, "interface_energy_J_per_m2": -0.73, "k_mesh": [4, 4, 1], "largest_force_eV_per_angstrom": 0.044, "relaxation_settled": true, "thickest_mixed_layer_angstrom": 0.0, "contact_atoms": 50, "contact_atoms_over_3.6_angstrom_from_the_semiconductors": 30, "structure_from_the_learned_potential": {"lattice_angstrom": [[8.351, 0.0, 0.0], [0.0, 8.351, 0.0], [-3.444, 2.539, 38.2]], "species": ["Si", "Si", "Si", "Si", "Si", "Sc", "Sc", "Sc", "Sc", "Sc", "Sc", "Sc", "Sc", "Sc", "Sc", "As", "As", "As", "As", "As", "Ga", "Ga", "Ga", "Ga", "Sb", "Sb", "Sb", "Sb", "Ga", "Ga", "Ga", "Ga", "As", "As", "As", "As", "Ga", "Ga", "Ga", "Ga", "Sb", "Sb", "Sb", "Sb", "Ga", "Ga", "Ga", "Ga", "As", "As", "As", "As", "Ga", "Ga", "Ga", "Ga", "Sb", "Sb", "Sb", "Sb", "Ga", "Ga", "Ga", "Ga", "As", "As", "As", "As", "Ga", "Ga", "Ga", "Ga", "Sb", "Sb", "Sb", "Sb", "Ga", "Ga", "Ga", "Ga", "As", "As", "As", "As", "As", "Sc", "Sc", "Sc", "Sc", "Sc", "Sc", "Sc", "Sc", "Sc", "Sc", "Si", "Si", "Si", "Si", "Si", "Si", "Si", "Si", "Si", "Si", "Sc", "Sc", "Sc", "Sc", "Sc", "Sc", "Sc", "Sc", "Sc", "Sc", "Si", "Si", "Si", "Si", "Si"], "cartesian_positions_angstrom": [[1.348, 1.67, -17.193], [3.044, 6.663, -17.192], [6.376, 8.34, -17.189], [8.051, 4.984, -17.17], [4.692, 3.351, -17.168], [3.857, 0.841, -16.602], [0.541, 7.487, -16.587], [5.557, 5.847, -16.581], [7.187, 2.483, -16.58], [2.195, 4.168, -16.519], [1.321, 1.661, -14.416], [3.081, 6.675, -14.416], [8.051, 4.996, -14.363], [4.691, 3.333, -14.344], [6.372, 8.344, -14.329], [3.829, 0.819, -13.926], [0.575, 7.515, -13.878], [7.178, 2.517, -13.863], [5.568, 5.815, -13.861], [2.192, 4.17, -13.614], [1.746, 6.183, -11.913], [2.421, 2.062, -11.908], [6.093, 7.056, -11.715], [6.497, 1.326, -11.708], [3.952, 6.408, -10.34], [0.237, 1.981, -10.275], [4.421, 2.201, -10.263], [8.122, 6.157, -10.231], [4.207, 4.306, -8.699], [4.119, 0.087, -8.669], [0.066, 8.288, -8.655], [8.305, 4.057, -8.657], [6.267, 8.348, -7.33], [6.249, 4.184, -7.264], [2.095, 0.004, -7.238], [2.089, 4.185, -7.33], [6.267, 6.29, -5.908], [6.255, 2.068, -5.913], [2.093, 6.252, -5.903], [2.088, 2.112, -5.905], [8.351, 6.264, -4.326], [0.0, 2.088, -4.326], [4.176, 6.264, -4.326], [4.176, 2.088, -4.326], [0.0, 0.0, -2.748], [0.0, 4.176, -2.748], [4.176, 0.0, -2.748], [4.176, 4.176, -2.748], [6.264, 8.351, -1.374], [6.264, 4.176, -1.374], [2.088, 0.0, -1.374], [2.088, 4.176, -1.374], [6.264, 6.264, 0.0], [6.264, 2.088, 0.0], [2.088, 6.264, 0.0], [2.088, 2.088, 0.0], [8.351, 6.264, 1.579], [0.0, 2.088, 1.579], [4.176, 6.264, 1.579], [4.176, 2.088, 1.579], [0.0, 0.0, 3.158], [0.0, 4.176, 3.158], [4.176, 0.0, 3.158], [4.176, 4.176, 3.158], [6.264, 8.351, 4.531], [6.264, 4.176, 4.531], [2.088, 0.0, 4.531], [2.088, 4.176, 4.531], [6.136, 6.279, 5.917], [6.39, 2.071, 5.913], [2.011, 6.23, 5.906], [2.157, 2.123, 5.903], [4.29, 1.845, 7.481], [8.234, 6.511, 7.487], [0.122, 2.323, 7.549], [4.046, 6.034, 7.562], [0.773, 0.209, 8.951], [3.399, 8.155, 8.956], [8.348, 4.529, 9.15], [4.228, 3.826, 9.149], [6.269, 4.202, 10.833], [4.623, 7.572, 11.099], [7.917, 0.832, 11.1], [2.922, 2.579, 11.122], [1.267, 5.826, 11.136], [2.093, 0.027, 11.567], [7.102, 6.698, 11.589], [5.439, 1.707, 11.592], [0.424, 3.321, 11.655], [3.764, 5.083, 11.656], [6.267, 4.199, 13.755], [7.951, 0.847, 13.816], [4.587, 7.552, 13.817], [2.949, 2.544, 13.825], [1.238, 5.856, 13.828], [7.09, 6.7, 14.4], [5.448, 1.701, 14.401], [2.094, 0.026, 14.418], [0.419, 3.358, 14.424], [3.767, 5.044, 14.424], [2.092, 4.2, 16.003], [5.436, 5.868, 15.98], [3.766, 0.862, 15.991], [0.423, 7.538, 15.99], [7.102, 2.532, 15.982], [2.931, 6.707, 16.672], [6.271, 0.022, 16.664], [4.601, 3.365, 16.662], [1.258, 1.692, 16.669], [7.936, 5.036, 16.665], [2.086, 4.204, 18.773], [5.429, 5.868, 18.764], [3.772, 0.851, 18.768], [0.426, 7.54, 18.765], [7.104, 2.528, 18.766], [2.928, 6.705, 19.449], [6.278, 0.01, 19.449], [4.596, 3.362, 19.436], [1.265, 1.693, 19.435], [7.93, 5.05, 19.449]]}, "structure_relaxed_in_r2scan": {"lattice_angstrom": [[8.351, 0.0, 0.0], [0.0, 8.351, 0.0], [-3.461, 2.541, 38.194]], "species": ["Si", "Si", "Si", "Si", "Si", "Sc", "Sc", "Sc", "Sc", "Sc", "Sc", "Sc", "Sc", "Sc", "Sc", "As", "As", "As", "As", "As", "Ga", "Ga", "Ga", "Ga", "Sb", "Sb", "Sb", "Sb", "Ga", "Ga", "Ga", "Ga", "As", "As", "As", "As", "Ga", "Ga", "Ga", "Ga", "Sb", "Sb", "Sb", "Sb", "Ga", "Ga", "Ga", "Ga", "As", "As", "As", "As", "Ga", "Ga", "Ga", "Ga", "Sb", "Sb", "Sb", "Sb", "Ga", "Ga", "Ga", "Ga", "As", "As", "As", "As", "Ga", "Ga", "Ga", "Ga", "Sb", "Sb", "Sb", "Sb", "Ga", "Ga", "Ga", "Ga", "As", "As", "As", "As", "As", "Sc", "Sc", "Sc", "Sc", "Sc", "Sc", "Sc", "Sc", "Sc", "Sc", "Si", "Si", "Si", "Si", "Si", "Si", "Si", "Si", "Si", "Si", "Sc", "Sc", "Sc", "Sc", "Sc", "Sc", "Sc", "Sc", "Sc", "Sc", "Si", "Si", "Si", "Si", "Si"], "cartesian_positions_angstrom": [[1.363, 1.669, -17.196], [3.061, 6.663, -17.193], [6.394, 8.335, -17.176], [8.064, 4.982, -17.179], [4.704, 3.356, -17.173], [3.881, 0.847, -16.608], [0.553, 7.478, -16.586], [5.575, 5.849, -16.589], [7.194, 2.477, -16.586], [2.208, 4.174, -16.521], [1.329, 1.635, -14.42], [3.124, 6.695, -14.431], [8.058, 4.986, -14.384], [4.728, 3.338, -14.372], [6.391, 8.346, -14.319], [3.862, 0.824, -13.919], [0.598, 7.504, -13.84], [7.211, 2.516, -13.84], [5.586, 5.815, -13.852], [2.22, 4.168, -13.646], [1.729, 6.092, -11.929], [2.373, 2.08, -11.921], [6.116, 7.063, -11.726], [6.461, 1.33, -11.719], [3.958, 6.396, -10.365], [0.193, 1.999, -10.262], [4.378, 2.188, -10.272], [8.127, 6.155, -10.221], [4.19, 4.292, -8.721], [4.088, 0.077, -8.686], [0.072, 8.295, -8.659], [8.286, 4.063, -8.648], [6.253, 8.344, -7.346], [6.229, 4.192, -7.26], [2.088, 0.001, -7.223], [2.081, 4.183, -7.336], [6.264, 6.295, -5.912], [6.25, 2.066, -5.923], [2.093, 6.24, -5.904], [2.088, 2.118, -5.907], [8.351, 6.264, -4.326], [0.0, 2.088, -4.326], [4.176, 6.264, -4.326], [4.176, 2.088, -4.326], [0.0, 0.0, -2.748], [0.0, 4.176, -2.748], [4.176, 0.0, -2.748], [4.176, 4.176, -2.748], [6.264, 8.351, -1.374], [6.264, 4.176, -1.374], [2.088, 0.0, -1.374], [2.088, 4.176, -1.374], [6.264, 6.264, 0.0], [6.264, 2.088, 0.0], [2.088, 6.264, 0.0], [2.088, 2.088, 0.0], [8.351, 6.264, 1.579], [0.0, 2.088, 1.579], [4.176, 6.264, 1.579], [4.176, 2.088, 1.579], [0.0, 0.0, 3.158], [0.0, 4.176, 3.158], [4.176, 0.0, 3.158], [4.176, 4.176, 3.158], [6.264, 8.351, 4.531], [6.264, 4.176, 4.531], [2.088, 0.0, 4.531], [2.088, 4.176, 4.531], [6.144, 6.276, 5.928], [6.386, 2.074, 5.919], [2.018, 6.219, 5.92], [2.152, 2.132, 5.915], [4.289, 1.851, 7.474], [8.24, 6.503, 7.485], [0.114, 2.31, 7.559], [4.056, 6.044, 7.574], [0.777, 0.193, 8.965], [3.396, 8.174, 8.966], [8.282, 4.531, 9.16], [4.289, 3.816, 9.158], [6.269, 4.202, 10.874], [4.624, 7.563, 11.083], [7.918, 0.842, 11.084], [2.93, 2.574, 11.086], [1.263, 5.838, 11.1], [2.095, 0.026, 11.554], [7.096, 6.71, 11.616], [5.445, 1.695, 11.621], [0.454, 3.306, 11.659], [3.734, 5.101, 11.663], [6.267, 4.199, 13.746], [7.953, 0.846, 13.818], [4.587, 7.558, 13.818], [2.949, 2.544, 13.825], [1.238, 5.86, 13.827], [7.095, 6.698, 14.406], [5.444, 1.703, 14.407], [2.094, 0.027, 14.406], [0.423, 3.357, 14.428], [3.762, 5.045, 14.429], [2.093, 4.202, 16.003], [5.435, 5.87, 15.996], [3.762, 0.862, 15.987], [0.426, 7.54, 15.988], [7.102, 2.533, 15.997], [2.93, 6.706, 16.648], [6.274, 0.026, 16.644], [4.599, 3.366, 16.642], [1.258, 1.698, 16.649], [7.934, 5.036, 16.643], [2.085, 4.206, 18.792], [5.427, 5.867, 18.776], [3.766, 0.851, 18.781], [0.426, 7.549, 18.78], [7.108, 2.533, 18.778], [2.926, 6.707, 19.422], [6.272, 0.014, 19.432], [4.594, 3.356, 19.432], [1.265, 1.697, 19.432], [7.93, 5.056, 19.436]]}}], "notes_on_the_results": {"notes": ["in cell 1 the two interfaces together are rich in the semiconductor's anions, as the search could choose among a face's endings and add atoms; a real contact with fewer to draw on could have another barrier", "at electron barriers under 0.19 eV the Fermi level is inside r²SCAN's own conduction band, whose electrons may hold the barrier up", "a negative interface energy may mean that the two crystals gain by reacting, or may come from where a free chemical potential was put in its range. The barrier is that of the arrangements found, and another search could give a different one", "the search could add or remove atoms at the chemical potentials given, as if from a reservoir, and the interface energy includes what that gained; had the two crystals been their only source, with pure elements left over or the alloy's proportions shifted, the same cells would give 0.43 J/m², or less if those elements reacted in turn", "along (001) this ordered alloy is a stack of pure planes, and the search tried only three of each face's four endings, so which parent compound's layer meets the contact, and a surplus of up to a plane, may come from that limit or from only a slight preference"]}, "run_times": ["structure search with the learned potential PET-MAD, 6 runs (117 to 181 atoms): 519 to 718 s each on 16 vCPUs (AMD EPYC, Intel Xeon).", "r²SCAN relaxation in our DFT code (120 atoms): 104 s on 16 vCPUs (AMD EPYC).", "r²SCAN single point in our DFT code (120 atoms): 595 s on 16 vCPUs (AMD EPYC)."]}